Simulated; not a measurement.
{"formula": "Cs2KBr3", "space_group": "P-3m1", "property": "relaxed structure and formation energy", "method": {"name": "r²SCAN+rVV10", "program": "dft"}, "notes": ["A learned potential took the relaxation's first steps, and DFT finished it. No distortion of lower symmetry was looked for, except any that an order of spins or orbitals brings, so the crystal may be unstable against one.", "The hull is built from a list of measured and predicted phases of these elements, in the same method. Most of those were relaxed by a learned potential and then loosely by DFT, which in a few left the potential's cell as it was.", "A label such as Br1 counts that element's sites, in the structure's order.", "The formation energy is relative to bcc Cs, bcc K and solid Br₂.", "Our list of phases has no other structure of this formula, so none was compared.", "The gap of a halide in r²SCAN+rVV10 is typically 25 to 35% too narrow, by our tests."], "values": {"formation_energy_eV_per_atom": -1.996, "energy_above_hull_meV_per_atom": 37, "cohesive_energy_eV_per_atom": 3.15, "band_gap_eV": 4.84, "gap_is_direct": true, "least_direct_gap_eV": 4.84, "density_g_per_cm3": 3.53, "volume_Å3_per_atom": 42.69, "magnetic_order": "none", "dimensions_of_bonding": 3, "is_polar": false, "nearest_neighbours_Å": {"K–Br": 3.33, "Cs–Br": 3.58}, "neighbours": {"Cs": "6 Br (3 at 3.58 and 3 at 3.59 Å) [CsBr₆ octahedron, angles 86 to 94°]", "K": "6 Br at 3.33 Å [KBr₆ octahedron, angles 85 to 95°]", "Br1": "6 Cs at 3.58 Å", "Br2": "3 K at 3.33 Å and 3 Cs at 3.59 Å"}, "lowest_mixture_of_other_formulas": [{"formula": "CsBr", "space_group": "Pm-3m", "share_of_atoms": 0.667, "formation_energy_eV_per_atom": -2.06, "structure_is_from": "the Materials Project"}, {"formula": "KBr", "space_group": "Fm-3m", "share_of_atoms": 0.333, "formation_energy_eV_per_atom": -1.979, "structure_is_from": "the Materials Project"}], "energy_above_that_mixture_meV_per_atom": 37}, "structure": {"cell": {"a": 4.906, "c": 12.289}, "sites": [["Cs", "2d", "1/3", "2/3", 0.3213], ["K", "1a", 0, 0, 0], ["Br", "1b", 0, 0, 0.5], ["Br", "2d", "1/3", "2/3", 0.8578]], "relaxed_in": "r²SCAN+rVV10", "before_relaxation": {"source": "a calculated one from the Open Quantum Materials Database", "space_group": "P-3m1", "cell": {"a": 5.036, "c": 12.382}, "sites": [["Cs", "2d", "1/3", "2/3", 0.3226], ["K", "1a", 0, 0, 0], ["Br", "1b", 0, 0, 0.5], ["Br", "2d", "1/3", "2/3", 0.8564]]}}, "notes_on_the_results": {"notes": ["The relaxed crystal is itself among the listed phases, one from OQMD.", "No moments survive from a start with parallel spins.", "The band gap is direct, at Γ."], "on_the_method": {"known_error": "On compounds with a large volume per atom in our tests, it missed measured formation enthalpies by 0.06 eV per atom and volumes by 1.7% on average. Its competing phases and elements may have used any of our builds. Put on one zero, their energies agreed within 0.13 meV per atom in nine of ten, but about one magnetic run in fifty ended in another state."}}, "run_times": {"relaxation_and_ground_state": ["The learned potential PET-MAD, first guess at the structure, which DFT may not use (6 atoms): 16 s on 4 vCPUs (AMD EPYC).", "r²SCAN+rVV10 single point (6 atoms, 50 k-points, spin-polarised): 8 s on 4 vCPUs (Intel Xeon).", "r²SCAN+rVV10 relaxation (6 atoms, 50 k-points, 5 steps): 13 s on 4 vCPUs (Intel Xeon).", "r²SCAN+rVV10 relaxation (6 atoms, 144 k-points, 2 steps): 7 s on 16 vCPUs (Intel Xeon).", "r²SCAN+rVV10 single point with band energies, 2 runs (6 atoms, 50 k-points): 7 s (bands at 3 k-points) and 14 s (bands at 51 k-points) on 4 vCPUs (Intel Xeon).", "Together these used 5.7 vCPU-minutes."]}}